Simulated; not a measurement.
{"title": "A matched pair for the selective deposition of Mo: Mo(CO)₆, with no inhibitor, on Si₃N₄ and on SiO₂", "precursor": "Mo(CO)₆ [hexacarbonylmolybdenum]", "co-reactant": "H₂ [hydrogen]", "series": ["Selective deposition: Mo(CO)₆ [hexacarbonylmolybdenum], with no inhibitor, on two surfaces. The first is each member in turn, and the second is amorphous SiO₂ with 4.1 OH per nm²", "Selective deposition: each precursor, with no inhibitor, on two surfaces. The first is amorphous Si₃N₄ with 4.3 NH₂ and 4.3 NH per nm², and the second is amorphous SiO₂ with 4.1 OH per nm²"], "method": "Plane-wave PAW DFT, on periodic slabs. Learned potentials quenched any glass and proposed the poses and paths, and r²SCAN+rVV10 refined the lowest, so it gives the structures, bond lengths and charges. The other functionals' energies are single points on those structures, with hybrids only where the slab has a gap. A lower pose or path may exist, and only a few sorts of first reaction were searched.", "known_errors": "Such calculations failed our test of whether they predict a measured selectivity. A kinetic rule, which we fixed beforehand, turned their energies into a call of growth on one surface, on the other, or with no selectivity. It was right for 22 of 50 published cases (44%), where always saying “no selectivity” is right for 25. Of the 25 selective cases it got 6 and had 3 backwards, and it called 9 of the other 25 selective. Where all the functionals agreed it was right for 19 of 38. On 24 further cases it got 11, as does that same guess. This tests the slabs, the energies and that rule together, and says nothing of any one energy's accuracy. The simpler comparisons of rates that are given here weren't tested themselves, and neither they nor the methods' agreement should be read as a forecast of whether or where a film grows. Each surface is one small, ideal patch, which is taken to stay as it is. A rate is that of the most reactive site that was found, however scarce, so a face with few such sites can seem as reactive as one with many. Steps, grain boundaries, dirt, later reactions, the precursor's decomposition in the gas and the growth of nuclei are left out, so a ratio of first steps' rates isn't a film's selectivity. This method's transition states missed our check against measurements: r²SCAN+rVV10 put 18 of 19, mostly of small molecules on silicon and metals, lower against the gas than experiments do, and was off by 0.38 eV on average (76% of their mean size, or 3.7 decades in a rate at 250 °C), and rev-vdW-DF2 by 0.30 eV (59%). A second check judged r²SCAN+rVV10's mean errors by pass marks that we fixed beforehand. Its measurements are mostly of small molecules, and its desorptions mostly of weakly bound ones, near 200 K. The 55 free-energy barriers to desorption from metals were 22% off, mostly too high, which passes, but is no better than guessing one value for all (rev-vdW-DF2 was 30% off, mostly too low, and misses). Without Au and Ag r²SCAN+rVV10's error is 32%, which would miss. The 31 on bare oxides and graphite were 18% off, which passes (rev-vdW-DF2 was 29% off, and misses). The 20 prefactors of desorption were 1.5 decades off, mostly too high, which only just passes, but is no better than guessing one value for all. The 16 free-energy barriers to a first reaction on metals were 26% off, mostly too low, which misses (rev-vdW-DF2 was 26% off, mostly too low, and misses). The 14 free-energy barriers to a layer's decomposition on metals were 51% off, mostly too high, which misses, and is no better than guessing one value for all (rev-vdW-DF2 was 50% off, and misses). The worst was four times too high, in a perfect layer that left its fragments no free site, and 3 more layers gave no value. The 10 chances that a precursor reacts at a collision were 4.2 decades off, too high in 8, which misses, and is no better than guessing one value for all (rev-vdW-DF2 was 4.0 decades off, too high in 8, and misses). About half of those references are our estimates from the dose that saturates a face, whereas the calculation is for its best site. The 12 chances that H₂ or CH₄ reacts at a collision with a metal were 1.6 decades off, too high in 12, which passes (rev-vdW-DF2 was 1.0 decades off, too high in 10, and passes). The 43 full layers' densities were 27% off, which misses. On metals the outcome was right for 42 of 43 molecules that react on heating, and 18 of 27 that leave whole, which misses. Another 5 of its slowest cases hadn't ended. No rate was checked for a precursor of Mo, Ru or Hf, on a native oxide, or for any precursor on a layer. The Si₃N₄ slab isn't in its lowest form. The values here count from the slab as it was prepared, unless they say otherwise. The SiO₂ slab isn't in its lowest form. The values here count from the slab as it was prepared, unless they say otherwise.", "definitions": "Energies are electronic ones, in eV, with no zero-point term. A binding energy, a top and a reaction energy count from the surface and the molecule apart, and are negative where they lie lower. A reaction's top is its highest saddle, or what stands in for one, and its products may lie higher still. Its barrier is that top above the whole molecule's bound state, as it's given. No barrier was searched between that state and the gas or a path's start, so the desorption barrier is taken as the binding's size. A reaction's values are those of the site where its path was followed, and its product may lie lower at another. A table of the fastest reaction's rates takes each method's own fastest at each temperature. A star marks what is bound to the surface, and ·H a molecule or ligand that has taken up a hydrogen.", "rates": {"about": "Rates are by transition-state theory, from each named method's energies on r²SCAN+rVV10's structures, with a value for each temperature. The spread is the range of the methods' logarithms. rev-vdW-DF2 and optB88-vdW are close kin, so their agreement shows little. Gases are ideal, with their translation, rigid rotation, symmetry number and spin. Calculated vibrations are r²SCAN+rVV10's harmonic ones, of the whole molecule and of the surface's light atoms that it engages. A small imaginary one counts as real, and any under 50 cm⁻¹ is raised to that. Estimated vibrations come from a rule of ours, which turns a gas's rigid motions into soft vibrations and is fitted to calculated ones, so their prefactors are only typical ones. On 919 calculated states, most of them outside that fit, it misses the free energy's thermal part by 12% on average (about 13-fold in a rate at 280 °C), and by far more with bulky ligands, so it's shifted to match a like calculated state where there is one. Every site is taken to cover 0.2 nm², to match the calculated one, to ignore its neighbours and to trap each molecule that strikes it while it's empty. Desorption follows from that by detailed balance. “At once” marks a constant over kT/h, about 10¹³ s⁻¹, where this theory fails and no spread is given. A reaction's rate is how fast an unreacted site is converted for good, if that were its only reaction. A product can fall back until its by-product leaves, or until a further step uses it up, which is assumed to take a second. Only the time that a site spends unreacted is counted, so a rate can exceed that step's. The rate includes the wait for a molecule, so it can't exceed the collisions, and methods that all reach that limit may still differ on the barrier. Tunnelling, other conformers and a weakly bound molecule's free gliding are left out, so the spread isn't the whole error. These are single steps on an ideal face, and not rates of growth.", "celsius": [150, 250, 350], "pressures_Pa": {"precursor": 10, "co-reactant": 100}}, "surfaces": {"Si₃N₄": {"is": "amorphous Si₃N₄ with 4.3 NH₂ and 4.3 NH per nm²", "note": "This is one patch of 1.2 nm² of one glass, whose sites differ from each other and from other patches'. Its top has tetrahedra that share an edge, which may be unusually reactive.", "slab's_band_edges_from_the_vacuum_eV": {"r²SCAN+rVV10": {"highest_filled": -4.53, "lowest_empty": -0.76}, "HSE06-D3(BJ)": {"highest_filled": -5.15, "lowest_empty": -0.75}}}, "SiO₂": {"is": "amorphous SiO₂ with 4.1 OH per nm²", "note": "This is one patch of 1.5 nm² of one glass, whose sites differ from each other and from other patches'. It has strained small rings, and hollows about 5 Å deep.", "slab's_band_edges_from_the_vacuum_eV": {"r²SCAN+rVV10": {"highest_filled": -8.15, "lowest_empty": -1.93}, "HSE06-D3(BJ)": {"highest_filled": -9.09, "lowest_empty": -1.75}}}}, "precursor_on_the_clean_surfaces": {"Si₃N₄": {"cell": "1.16 nm², 105 atoms before the gas, 1×1 k-points and 540 eV", "whole_molecule": {"held_by": "1 hydrogen bond between its O and the face's H", "shortest_distances_Å": {"its O to the face's H": 2.25}, "bader_charge_of_the_bound_molecule_e": -0.04, "binding_energy_eV": {"r²SCAN+rVV10": -0.55, "rev-vdW-DF2": -0.41, "optB88-vdW": -0.62, "HSE06-D3(BJ)": -0.67, "ωB97M-V": -0.6, "spread": "0.26 eV (47%)"}, "vibrations": "calculated", "desorption": {"log10_prefactor_per_second_at_250_C": 16.8, "log10_rate_constant_per_second": {"r²SCAN+rVV10": [11.6, 12.6, "at once"], "rev-vdW-DF2": ["at once", "at once", "at once"], "optB88-vdW": [10.7, 11.9, 12.7], "HSE06-D3(BJ)": [10.1, 11.4, 12.3], "ωB97M-V": [10.9, 12.1, 12.8]}}}, "fastest_reaction_by_r²SCAN+rVV10_at_250_C": {"equation": "Mo(CO)₆ → Mo(CO)₅* + CO", "sort": "loss of its CO to the gas", "lengths_at_its_top_Å": {"Mo–C, parting": 2.66, "Mo–N, forming": 2.89}, "barrier_eV": {"r²SCAN+rVV10": 1.09, "rev-vdW-DF2": 1.07, "optB88-vdW": 1.05, "HSE06-D3(BJ)": 1.16, "ωB97M-V": 1.17, "spread": "0.12 eV (11%)"}, "top_eV": {"r²SCAN+rVV10": 0.54, "rev-vdW-DF2": 0.66, "optB88-vdW": 0.43, "HSE06-D3(BJ)": 0.49, "ωB97M-V": 0.57, "spread": "0.23 eV (43%)"}, "reaction_energy_with_the_by_product_in_the_gas_eV": {"r²SCAN+rVV10": -0.04, "rev-vdW-DF2": 0.04, "optB88-vdW": -0.15, "HSE06-D3(BJ)": -0.2, "ωB97M-V": -0.19, "spread": "0.24 eV"}, "desorption_barrier_of_the_by_product_eV": {"r²SCAN+rVV10": 0.32, "rev-vdW-DF2": 0.29, "optB88-vdW": 0.37, "HSE06-D3(BJ)": 0.35, "ωB97M-V": 0.32, "spread": "0.08 eV (25%)"}, "vibrations": "calculated", "log10_prefactor_per_second_at_250_C": 12.6}, "log10_rate_of_the_fastest_reaction_per_site_per_second": {"r²SCAN+rVV10": [-7.6, -6.2, -5.2], "rev-vdW-DF2": [-9.0, -7.4, -6.2], "optB88-vdW": [-6.2, -5.1, -4.3], "HSE06-D3(BJ)": [-6.9, -5.7, -4.8], "ωB97M-V": [-7.9, -6.4, -5.4], "spread": [2.8, 2.3, 1.9]}, "other_reactions": [{"equation": "Mo(CO)₆ → MoC₆O₆(NH₂)*, with what it took from the face in brackets", "doubts": ["Some of these results are doubtful; see the notes after them."], "r²SCAN+rVV10": {"top_eV": 1.0, "reaction_energy_eV": -0.6}, "notes_on_the_results": {"doubts": ["Its reaction energy is that of a lower form of the product, to which no way was calculated."]}}]}, "SiO₂": {"cell": "1.45 nm², 101 atoms before the gas, 1×1 k-points and 540 eV", "whole_molecule": {"held_by": "2 hydrogen bonds between its O and the face's H", "shortest_distances_Å": {"its O to the face's H": 1.9}, "bader_charge_of_the_bound_molecule_e": 0.0, "binding_energy_eV": {"r²SCAN+rVV10": -0.76, "rev-vdW-DF2": -0.64, "optB88-vdW": -0.95, "HSE06-D3(BJ)": -0.89, "ωB97M-V": -0.78, "spread": "0.31 eV (41%)"}, "vibrations": "calculated", "desorption": {"log10_prefactor_per_second_at_250_C": 17.6, "log10_rate_constant_per_second": {"r²SCAN+rVV10": [9.9, 11.4, 12.3], "rev-vdW-DF2": [11.3, 12.5, "at once"], "optB88-vdW": [7.5, 9.5, 10.8], "HSE06-D3(BJ)": [8.3, 10.1, 11.3], "ωB97M-V": [9.6, 11.1, 12.2], "spread": [3.8, 3.0, null]}}}, "fastest_reaction_by_r²SCAN+rVV10_at_250_C": {"equation": "Mo(CO)₆ → Mo(CO)₅* + CO", "sort": "loss of its CO to the gas", "lengths_at_its_top_Å": {"Mo–C, parting": 3.02, "Mo–O, forming": 2.88}, "barrier_eV": {"r²SCAN+rVV10": 1.13, "rev-vdW-DF2": 1.16, "optB88-vdW": 1.09, "HSE06-D3(BJ)": 1.14, "ωB97M-V": 0.99, "spread": "0.17 eV (15%)"}, "top_eV": {"r²SCAN+rVV10": 0.37, "rev-vdW-DF2": 0.52, "optB88-vdW": 0.14, "HSE06-D3(BJ)": 0.25, "ωB97M-V": 0.22, "spread": "0.38 eV (103%)"}, "reaction_energy_with_the_by_product_in_the_gas_eV": {"r²SCAN+rVV10": 0.25, "rev-vdW-DF2": 0.41, "optB88-vdW": 0.06, "HSE06-D3(BJ)": 0.16, "ωB97M-V": 0.05, "spread": "0.36 eV (144%)"}, "desorption_barrier_of_the_by_product_eV": {"r²SCAN+rVV10": 0.11, "rev-vdW-DF2": 0.09, "optB88-vdW": 0.14, "HSE06-D3(BJ)": 0.12, "ωB97M-V": 0.11, "spread": "0.05 eV (45%)"}, "vibrations": "calculated", "log10_prefactor_per_second_at_250_C": 13.3}, "log10_rate_of_the_fastest_reaction_per_site_per_second": {"r²SCAN+rVV10": [-5.7, -4.7, -4.0], "rev-vdW-DF2": [-7.4, -6.1, -5.2], "optB88-vdW": [-2.9, -2.5, -2.1], "HSE06-D3(BJ)": [-4.2, -3.5, -3.0], "ωB97M-V": [-3.8, -3.2, -2.7], "spread": [4.5, 3.6, 3.1]}}}, "co_reactant_on_what_the_precursor_leaves_at_250_C": {"Si₃N₄": {"the_fragment": "It's the product of Mo(CO)₆ → Mo(CO)₅* + CO. The fragment is taken as given. By r²SCAN+rVV10 at 250 °C and 10 Pa it forms at 10^-6.2 s⁻¹ for each site. An atom that is called the face's may be the fragment's.", "cell": "1.16 nm², 116 atoms before the gas, 1×1 k-points and 540 eV", "doubts": ["Some of these results are doubtful; see the notes after them."], "whole_molecule": {"held_by": "no bond or hydrogen bond, going by distances", "shortest_distances_Å": {"its H to the face's Si": 3.17}, "bader_charge_of_the_bound_molecule_e": 0.0, "binding_energy_eV": {"r²SCAN+rVV10": -0.1, "rev-vdW-DF2": -0.1, "optB88-vdW": -0.14, "HSE06-D3(BJ)": -0.12, "ωB97M-V": -0.12, "spread": "0.04 eV (40%)"}, "vibrations": "calculated", "desorption": {"log10_prefactor_per_second_at_250_C": 12.8, "log10_rate_constant_per_second": {"r²SCAN+rVV10": [12.8, 12.8, 12.8], "rev-vdW-DF2": [12.7, 12.8, 12.8], "optB88-vdW": [12.3, 12.4, 12.5], "HSE06-D3(BJ)": [12.5, 12.5, 12.6], "ωB97M-V": [12.5, 12.6, 12.6], "spread": [0.5, 0.4, 0.3]}}}, "fastest_reaction_by_r²SCAN+rVV10_at_250_C": {"equation": "Mo(CO)₅* + H₂ → Mo(CO)₅(H₂), which leaves the face", "sort": "displacement of the whole fragment from the face", "lengths_at_its_top_Å": {"Mo–N, parting": 3.15, "Mo–H, forming": 2.56}, "barrier_eV": {"r²SCAN+rVV10": 0.98, "rev-vdW-DF2": 1.01, "optB88-vdW": 1.03, "HSE06-D3(BJ)": 1.02, "ωB97M-V": 0.99, "spread": "0.05 eV (5%)"}, "top_eV": {"r²SCAN+rVV10": 0.89, "rev-vdW-DF2": 0.91, "optB88-vdW": 0.9, "HSE06-D3(BJ)": 0.9, "ωB97M-V": 0.88, "spread": "0.03 eV (3%)"}, "reaction_energy_with_the_by_product_in_the_gas_eV": {"r²SCAN+rVV10": 1.17, "rev-vdW-DF2": 1.09, "optB88-vdW": 1.29, "HSE06-D3(BJ)": 1.27, "ωB97M-V": 1.07, "spread": "0.22 eV (19%)"}, "desorption_barrier_of_the_by_product_eV": {"r²SCAN+rVV10": 0.66, "rev-vdW-DF2": 0.58, "optB88-vdW": 0.76, "HSE06-D3(BJ)": 0.78, "ωB97M-V": 0.67, "spread": "0.20 eV (30%)"}, "vibrations": "calculated", "log10_prefactor_per_second_at_250_C": 11.7}, "log10_rate_of_the_fastest_reaction_per_site_per_second": {"r²SCAN+rVV10": [-6.5, -4.4, -2.9], "rev-vdW-DF2": [-6.8, -4.6, -3.0], "optB88-vdW": [-6.7, -4.5, -3.0], "HSE06-D3(BJ)": [-6.7, -4.5, -3.0], "ωB97M-V": [-6.4, -4.3, -2.5], "spread": [0.4, 0.3, 0.5]}, "other_reactions": [{"equation": "Mo(CO)₅* + H₂ → Mo(CO)₄(H₂)* + CO", "r²SCAN+rVV10": {"top_eV": 1.32, "reaction_energy_with_the_by_product_in_the_gas_eV": 1.09}}], "notes_on_the_results": {"doubts": ["D3's coefficients for Mo switch near these structures, by a step of about 0.08 eV for each such atom, so HSE06-D3(BJ)'s values are less sure."]}}, "SiO₂": {"the_fragment": "It's the product of Mo(CO)₆ → Mo(CO)₅* + CO. The fragment is taken as given. By r²SCAN+rVV10 at 250 °C and 10 Pa it forms at 10^-4.7 s⁻¹ for each site. An atom that is called the face's may be the fragment's.", "cell": "1.45 nm², 112 atoms before the gas, 1×1 k-points and 540 eV", "doubts": ["Some of these results are doubtful; see the notes after them."], "whole_molecule": {"held_by": "no bond or hydrogen bond, going by distances", "shortest_distances_Å": {"its H to the face's Si": 3.43}, "bader_charge_of_the_bound_molecule_e": 0.0, "binding_energy_eV": {"r²SCAN+rVV10": -0.07, "rev-vdW-DF2": -0.12, "optB88-vdW": -0.1, "HSE06-D3(BJ)": -0.1, "ωB97M-V": -0.05, "spread": "0.07 eV"}, "vibrations": "calculated", "desorption": {"log10_prefactor_per_second_at_250_C": 11.3, "log10_rate_constant_per_second": {"r²SCAN+rVV10": [11.5, 11.5, 11.5], "rev-vdW-DF2": [10.9, 11.0, 11.0], "optB88-vdW": [11.2, 11.2, 11.2], "HSE06-D3(BJ)": [11.1, 11.2, 11.2], "ωB97M-V": [11.7, 11.7, 11.6], "spread": [0.8, 0.7, 0.6]}}}, "fastest_reaction_by_r²SCAN+rVV10_at_250_C": {"equation": "Mo(CO)₅* + H₂ → Mo(CO)₅(H₂), which leaves the face", "sort": "displacement of the whole fragment from the face", "lengths_at_its_top_Å": {"Mo–O, parting": 3.05, "Mo–H, forming": 2.65}, "barrier_eV": {"r²SCAN+rVV10": 0.42, "rev-vdW-DF2": 0.44, "optB88-vdW": 0.45, "HSE06-D3(BJ)": 0.39, "ωB97M-V": 0.41, "spread": "0.06 eV (14%)"}, "top_eV": {"r²SCAN+rVV10": 0.35, "rev-vdW-DF2": 0.31, "optB88-vdW": 0.36, "HSE06-D3(BJ)": 0.29, "ωB97M-V": 0.36, "spread": "0.07 eV (20%)"}, "reaction_energy_with_the_by_product_in_the_gas_eV": {"r²SCAN+rVV10": 0.83, "rev-vdW-DF2": 0.69, "optB88-vdW": 1.06, "HSE06-D3(BJ)": 0.88, "ωB97M-V": 0.79, "spread": "0.37 eV (45%)"}, "desorption_barrier_of_the_by_product_eV": {"r²SCAN+rVV10": 0.82, "rev-vdW-DF2": 0.72, "optB88-vdW": 0.97, "HSE06-D3(BJ)": 0.97, "ωB97M-V": 0.81, "spread": "0.25 eV (30%)"}, "vibrations": "calculated", "log10_prefactor_per_second_at_250_C": 10.7}, "log10_rate_of_the_fastest_reaction_per_site_per_second": {"r²SCAN+rVV10": [0.0, 1.2, 1.9], "rev-vdW-DF2": [0.7, 1.6, 2.2], "optB88-vdW": [-2.5, -0.1, 1.4], "HSE06-D3(BJ)": [-0.3, 1.5, 2.3], "ωB97M-V": [0.1, 1.2, 1.9], "spread": [3.2, 1.7, 0.9]}, "other_reactions": [{"equation": "Mo(CO)₅* + H₂ → Mo(CO)₄(H₂)* + CO", "doubts": ["Some of these results are doubtful; see the notes after them."], "r²SCAN+rVV10": {"top_eV": 1.08, "reaction_energy_with_the_by_product_in_the_gas_eV": 0.98}, "notes_on_the_results": {"doubts": ["Its saddle is DFT's version of a proposed path's top, and wasn't joined to the reactants and the product, so a higher one may lie on the way."]}}], "notes_on_the_results": {"doubts": ["D3's coefficients for Mo switch near these structures, by a step of about 0.08 eV for each such atom, so HSE06-D3(BJ)'s values are less sure."]}}}, "comparison": {"about": "These are calculated steps on ideal slabs, and no forecast of whether or where a film grows, even where the methods agree. A rule that we built on such steps called 22 of 50 published cases of selective deposition rightly (44%), where always saying “no selectivity” gets 25. What follows comes from the same states as the rates above. The precursor's uptake is how often an empty site gains it for at least a second. Where the bound molecule stays that long, every collision is assumed to count, less any that a calculated saddle before that state turns back. Otherwise it's the collisions times the chance of its likeliest reaction that leaves its central atom there. It has a range where a product can fall back or carry that atom off, or where the whole molecule, if it ignored its neighbours, would fill most sites but leaves within a second, as the further step that uses that state up takes a second or no time. Where r²SCAN+rVV10 has a by-product leave within that second, its calculated exit is the further step, and gives no range.", "log10_of_the_precursor's_uptake_on_Si₃N₄_over_that_on_SiO₂": {"r²SCAN+rVV10": [-1.9, -1.5, -1.2], "rev-vdW-DF2": [-1.6, -1.3, -1.0], "optB88-vdW": [-3.3, -2.6, -2.2], "HSE06-D3(BJ)": [-2.7, -2.1, -1.8], "ωB97M-V": [-4.1, -3.3, -2.7], "spread": [2.5, 2.0, 1.7]}, "at_250_C": "By r²SCAN+rVV10, on Si₃N₄ the precursor is taken up by reacting (Mo(CO)₆ → Mo(CO)₅* + CO), at about 10^-6 s⁻¹. On SiO₂ the precursor is taken up by reacting (Mo(CO)₆ → Mo(CO)₅* + CO), at about 10^-5 s⁻¹. Its calculated uptake is at least tenfold faster on SiO₂ by all 5 methods. It's under 10^-4 s⁻¹ on both by r²SCAN+rVV10 and rev-vdW-DF2."}, "run_times": {"about": "Measured hours of all the calculations that this pair draws on, most of which other records share. A card is a GPU.", "programs": ["dft", "dft", "PET-MAD-S 1.6.0", "simple-dftd3 1.7"], "r²SCAN+rVV10": {"core_hours": 256.13}, "rev-vdW-DF2": {"core_hours": 8.74}, "optB88-vdW": {"core_hours": 9.92}, "HSE06-D3(BJ)": {"core_hours": 20.86, "card_hours": 0.08}, "ωB97M-V": {"core_hours": 62.23, "card_hours": 0.16}, "searches, and other runs": {"core_hours": 188.9, "card_hours": 0.17}}}